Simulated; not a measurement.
{"formula": "Eu3GaO6", "space_group": "Cmc2_1", "property": "relaxed structure and formation energy", "method": {"name": "r²SCAN", "program": "dft", "known_error": "On oxides and halides in our tests, it missed measured formation enthalpies by 0.07 eV per atom and volumes by 1% on average. Its competing phases and elements may have used one too. Put on one zero, their energies agreed within 0.13 meV per atom in nine of ten, but about one magnetic run in fifty ended in another state."}, "notes": ["A learned potential took the relaxation's first steps, and DFT finished it. No distortion of lower symmetry was looked for, except any that an order of spins or orbitals brings, so the crystal may be unstable against one.", "The hull is built from a list of measured and predicted phases of these elements, in the same method. Most of those were relaxed by a learned potential and then loosely by DFT, which in a few left the potential's cell as it was.", "A label such as Eu1 counts that element's sites, in the structure's order.", "Our list of phases has no other structure of this formula, so none was compared.", "r²SCAN puts Eu's filled 4f levels too high, which narrows the gap of a compound of divalent Eu or closes it, and its volume can be 5% too small. It also binds trivalent Eu too weakly, by about 0.6 eV for each Eu atom beyond its usual error, in our test against measurement.", "Beside the open 4f shell of trivalent Ce, Eu or Yb, the gap in r²SCAN usually opens at the 4f levels, and was 4 to 8 times too narrow in our tests on five oxides.", "r²SCAN can choose the wrong magnetic order, or give one to a crystal that really has none."], "caution": "Some of these results are doubtful; see the notes after them.", "values": {"formation_energy_eV_per_atom": -2.909, "energy_above_hull_meV_per_atom": 0, "cohesive_energy_eV_per_atom": 5.55, "band_gap_eV": 0.35, "gap_is_direct": false, "least_direct_gap_eV": 0.39, "density_g_per_cm3": 7.33, "volume_Å3_per_atom": 14.09, "magnetic_order": "ferromagnetic", "kind_of_order_is_decided_in_this_method": true, "net_moment_μB_per_formula_unit": 18.0, "dimensions_of_bonding": 3, "is_polar": true, "nearest_neighbours_Å": {"Ga–O": 1.83, "Eu–O": 2.23}, "neighbours": {"Eu1": "7 O (2 at 2.32, 2 at 2.35 and 3 at 2.46 Å)", "Eu2": "7 O at 2.23 to 2.60 Å", "Ga": "4 O (1 at 1.83, 1 at 1.86 and 2 at 1.87 Å) [GaO₄ tetrahedron, angles 96 to 121°]", "O1 and O3": "1 Ga at 1.83 to 1.87 Å and 3 Eu at 2.34 to 2.46 Å", "O2": "1 Ga at 1.86 Å and 4 Eu at 2.60 Å", "O4": "4 Eu at 2.23 to 2.35 Å"}, "shortest_distances_of_other_pairs_Å": {"Eu–Ga": 3.23, "Eu–Eu": 3.48}, "lowest_mixture_of_other_formulas": [{"formula": "Eu2O3", "space_group": "Ia-3", "share_of_atoms": 0.6, "formation_energy_eV_per_atom": -3.137}, {"formula": "Eu3Ga5O12", "space_group": "Ia-3d", "share_of_atoms": 0.4, "formation_energy_eV_per_atom": -2.552, "structure_is_from": "Alexandria"}], "energy_above_that_mixture_meV_per_atom": -6}, "measured": ["Measured at an unlisted temperature: a = 9.028 Å, b = 11.342 Å and c = 5.495 Å (Liu et al., Journal of Solid State Chemistry 177, 1796, 2004; COD 1534056). The relaxed volume is 0.1% larger. In the measured cell, the relaxed fractional coordinates put every atom within 0.11 Å of its measured place.", "Measured: volume 14.07 Å³/atom (diffraction)."], "structure": {"cell": {"a": 9.028, "b": 11.371, "c": 5.489}, "sites": [["Eu", "4a", 0, 0.1053, 0], ["Eu", "8b", 0.1928, 0.3939, 0.0399], ["Ga", "4a", 0, 0.308, 0.5778], ["O", "4a", 0, 0.2859, 0.247], ["O", "4a", 0, 0.4581, 0.7134], ["O", "8b", 0.1542, 0.237, 0.7517], ["O", "8b", 0.1597, 0.0156, 0.2725]], "relaxed_in": "r²SCAN", "before_relaxation": {"source": "a measured one from the Crystallography Open Database", "space_group": "Cmc2_1", "cell": {"a": 9.028, "b": 11.342, "c": 5.495}, "sites": [["Eu", "4a", 0, 0.1041, 0], ["Eu", "8b", 0.1931, 0.3944, 0.0431], ["Ga", "4a", 0, 0.3074, 0.5762], ["O", "4a", 0, 0.2862, 0.2542], ["O", "4a", 0, 0.45, 0.7092], ["O", "8b", 0.1585, 0.24, 0.7622], ["O", "8b", 0.1628, 0.0139, 0.2842]]}}, "notes_on_the_results": {"notes": ["Through its 7 O, Eu1 shares edges with 8 Eu and 1 Ga, and corners with 2 Eu and 1 Ga. Through its 7 O, Eu2 shares a face with 1 Eu, edges with 5 Eu and 1 Ga, and corners with 5 Eu and 3 Ga. Through its 4 O, Ga shares edges with 3 Eu, and corners with 7 Eu.", "The formation energy is relative to distorted bcc Eu (antiferromagnetic in r²SCAN), α-Ga and O₂ molecules.", "The relaxed crystal is itself among the listed phases, one from the Materials Project, and the Materials Project or the COD lists a sample in its space group.", "Its Eu has a moment of about 6 μB, which marks it as trivalent, or nearly so. The real trivalent ion has no moment in its ground state, since its orbital moment, which is left out here, cancels its spin. r²SCAN also puts its one empty majority-spin 4f level at or just above the Fermi level, which closes any real gap or makes it far too narrow.", "The band gap is indirect, from the zone-boundary point k = (0, 1, 0) to a point near k = (0.44, 0.08, 0.04). Both edges of the gap belong to the majority spin. The least direct gap within one spin lies at the zone-boundary point k = (0, 1, 0). Here k is in the reciprocal axes of the conventional cell."]}, "run_times": {"relaxation_and_ground_state": ["r²SCAN single point, 4 runs (20 atoms, spin-polarised): from 37 s (48 k-points) to 41 s (72 k-points, light settings) on 4 vCPUs (AMD EPYC), summing to 2.6 min.", "r²SCAN single point, 20 runs (spin-polarised): from 14 s (20 atoms, 72 k-points, light settings) to 55 s (40 atoms, 64 k-points) on 16 vCPUs (AMD EPYC), summing to 7.8 min.", "r²SCAN relaxation (20 atoms, 72 k-points, spin-polarised, 6 steps): 28 s on 16 vCPUs (AMD EPYC).", "r²SCAN single point with band energies, 2 runs (20 atoms, 128 k-points, spin-polarised): 39 s (bands at 29 k-points) and 68 s (bands at 103 k-points) on 16 vCPUs (AMD EPYC).", "Together these used 2.9 vCPU-hours."]}}